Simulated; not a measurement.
{"material": "amorphous Al₆₁Te₃₉ oxide", "family": "optical oxide films and glasses", "design": {"base": "Al", "second": "Te", "second_percent": 39, "third": null, "third_percent": 0, "fourth": null, "fourth_percent": 0}, "nominal_atomic_percent": {"Al": 22.63, "O": 62.89, "Te": 14.47}, "method": "One cell of this glass, which learned potentials quenched from the melt and DFT then relaxed. One cell's values scatter about the glass's. Springs kept the hot anions from pairing. So fast a quench leaves more disorder than a real glass has, and the composition may really crystallise or unmix. VASP then calculated the cells in r²SCAN+rVV10 at one k-point, without spin. A cell counts as relaxed if no force is over 0.15 eV/Å. A learned potential proposes how the ions follow a strain or a field, and directions in which it slides are pinned. That can leave one cell's modulus a fifth too high. The moduli are Voigt's averages, an upper bound. Neighbours are counted within 1.32 times the cation's usual distance to its three nearest anions, and their means are over the cations. The mean bond length averages each kind of bond's median. The formation energy is from the elements' crystals and molecules, whose runs had their own cutoff and k-meshes, with no correction. The electrons' responses are plain r²SCAN's. The spectrum is of independent electrons on a finer mesh, with the empty bands raised by HSE06's shift. Tauc's line is fitted where α is 30,000 to 200,000 per cm, and no gap is given where it ends well below the cells' lowest transitions. The index is at 633 nm, from ε∞ in a finite field, with that spectrum's dispersion.", "check_against_measurements": {"summary": "Against measurements on dense films and bulk glasses of oxides and oxynitrides, this method's mean error, and its root-mean-square error in a change, were: density 1% low and 5% (45 cases); Young's modulus 18% low and 21% (29 cases); index 1% high and 3% (34 cases); dielectric constant κ 3% low and 37% (76 cases); Tauc gap 13% low and 23% (31 cases, and 1 with no value). Over amorphous materials of all sorts, they were 1% high and 2% for 50 bond lengths, and 1% high and 13% for 53 coordination numbers. No formation energy or thermal conductivity was compared.", "properties": {"density": {"bar": "met", "least_change_taken_as_resolved": "12%"}, "Young's modulus": {"bar": "missed, with an error in a change of 21% (23% among films), against a bar of 11% and 64% for predicting no change", "least_change_taken_as_resolved": "26%"}, "refractive index": {"bar": "missed, with an error in a change of 4.1% among films, against a bar of 3.5% and 19% for predicting no change", "least_change_taken_as_resolved": "7%"}, "dielectric constant κ": {"bar": "missed, with an error in a change of 37% (45% among films), against a bar of 15% and 90% for predicting no change", "least_change_taken_as_resolved": "57%"}, "Tauc gap": {"bar": "missed, with an error in a change of 23%, against a bar of 9% and 39% for predicting no change", "least_change_taken_as_resolved": "26%"}, "mean bond length": {"bar": "missed, with an error in a change of 2.7% among films, against a bar of 2% and 22% for predicting no change", "least_change_taken_as_resolved": "4%"}, "mean coordination number": {"bar": "missed, with an error in a change of 13% (15% among films), against a bar of 10% and 69% for predicting no change", "least_change_taken_as_resolved": "17%"}}}, "atoms_in_the_cell": {"Al": 22, "O": 61, "Te": 14}, "density_g_per_cm3": 4.321, "youngs_modulus_gpa": 84.295, "mean_coordination": 4.167, "mean_bond_length_angstrom": 1.839, "formation_energy_ev_per_atom": -2.303, "static_dielectric_constant": 10.387, "refractive_index": 1.878, "tauc_gap_ev": 3.839, "bulk_modulus_gpa": 59.312, "shear_modulus_gpa": 33.368, "electronic_dielectric_constant": 3.391, "hse06_gap_between_levels_at_gamma_ev": 3.356, "failures": [], "structure_from_the_learned_potential": {"cubic_cell_side_angstrom": 10.823, "positions_angstrom": {"Al": [[2.166, 3.634, 5.217], [2.085, 10.47, 9.178], [1.984, 2.856, 2.36], [7.14, 6.962, 2.285], [9.61, 4.975, 2.434], [0.284, 7.35, 6.47], [10.73, 4.407, 7.484], [6.734, 3.283, 10.395], [10.673, 0.464, 1.27], [3.021, 5.829, 7.239], [2.139, 9.21, 0.668], [0.861, 7.222, 9.246], [5.136, 7.912, 10.75], [10.108, 0.992, 9.087], [10.756, 7.883, 1.552], [4.446, 1.625, 3.302], [3.561, 1.451, 0.156], [8.944, 5.575, 5.632], [4.292, 3.126, 8.16], [1.756, 2.404, 8.131], [3.365, 1.064, 5.771], [0.139, 3.292, 10.674]], "O": [[8.817, 5.103, 3.99], [9.122, 4.032, 6.784], [3.525, 2.182, 1.792], [6.217, 0.953, 7.537], [3.95, 8.838, 0.967], [5.546, 9.254, 6.4], [2.852, 2.118, 4.424], [10.31, 5.822, 8.741], [8.344, 9.876, 6.859], [9.687, 8.341, 2.853], [4.379, 6.492, 10.157], [0.186, 6.091, 2.282], [1.804, 8.767, 9.733], [2.429, 10.417, 5.803], [3.236, 2.166, 7.069], [0.372, 9.664, 1.082], [3.01, 5.087, 5.664], [9.836, 4.546, 0.345], [10.548, 8.356, 7.912], [4.655, 6.591, 7.056], [3.198, 4.572, 8.441], [7.636, 1.974, 0.313], [3.592, 10.5, 8.259], [10.715, 5.672, 6.167], [5.557, 8.779, 9.245], [5.297, 3.89, 6.772], [7.207, 7.971, 3.752], [1.692, 6.048, 10.311], [0.93, 0.75, 8.417], [8.453, 6.072, 1.537], [9.23, 0.546, 2.38], [10.673, 10.719, 4.696], [9.291, 7.507, 5.603], [1.512, 3.5, 0.822], [2.405, 0.099, 0.066], [5.158, 0.671, 0.104], [8.906, 1.767, 8.145], [10.458, 1.558, 10.74], [5.884, 4.053, 0.866], [5.716, 2.896, 9.108], [3.674, 8.076, 3.823], [1.707, 6.927, 7.612], [7.948, 4.076, 9.325], [5.08, 3.335, 3.658], [3.673, 10.743, 2.963], [4.962, 0.836, 5.066], [6.177, 1.191, 2.636], [0.812, 1.41, 2.574], [6.046, 5.741, 2.915], [1.559, 4.102, 3.577], [3.085, 2.266, 9.483], [7.272, 5.762, 6.342], [1.061, 3.28, 6.587], [3.21, 5.543, 1.821], [10.28, 7.428, 10.678], [1.709, 7.892, 1.868], [9.774, 3.197, 2.395], [1.023, 8.183, 5.13], [6.448, 7.909, 1.021], [0.406, 3.341, 8.93], [9.358, 10.256, 9.509]], "Te": [[6.784, 0.46, 0.998], [1.482, 9.793, 4.297], [4.304, 8.793, 7.826], [6.536, 3.95, 2.661], [7.648, 3.068, 7.641], [1.985, 6.218, 3.06], [4.713, 9.18, 2.796], [8.755, 8.862, 4.371], [9.006, 5.954, 10.222], [5.487, 5.441, 5.735], [9.993, 1.773, 3.635], [3.219, 5.046, 10.637], [8.76, 8.894, 8.383], [6.53, 0.067, 5.995]]}}, "structure_relaxed_by_dft": {"cubic_cell_side_angstrom": 10.885, "positions_angstrom": {"Al": [[2.175, 3.664, 5.223], [2.085, 10.518, 9.234], [1.975, 2.882, 2.345], [7.176, 6.961, 2.286], [9.682, 5.004, 2.453], [0.274, 7.389, 6.518], [10.826, 4.436, 7.536], [6.767, 3.278, 10.448], [10.734, 0.474, 1.271], [3.038, 5.862, 7.264], [2.13, 9.271, 0.674], [0.864, 7.262, 9.289], [5.138, 7.965, 10.832], [10.178, 0.999, 9.132], [10.821, 7.935, 1.555], [4.445, 1.626, 3.304], [3.54, 1.469, 0.148], [9.01, 5.585, 5.676], [4.315, 3.157, 8.205], [1.776, 2.409, 8.175], [3.407, 1.09, 5.807], [0.148, 3.306, 10.72]], "O": [[8.923, 5.113, 4.025], [9.199, 4.065, 6.864], [3.506, 2.17, 1.798], [6.306, 0.991, 7.537], [3.954, 8.91, 0.983], [5.564, 9.36, 6.505], [2.883, 2.136, 4.463], [10.393, 5.841, 8.808], [8.4, 9.91, 6.922], [9.795, 8.363, 2.904], [4.351, 6.565, 10.217], [0.198, 6.12, 2.264], [1.791, 8.816, 9.796], [2.47, 10.502, 5.832], [3.274, 2.157, 7.136], [0.363, 9.724, 1.093], [3.029, 5.104, 5.694], [9.918, 4.572, 0.334], [10.587, 8.37, 7.975], [4.691, 6.591, 7.095], [3.219, 4.609, 8.486], [7.639, 1.937, 0.292], [3.597, 10.533, 8.336], [10.792, 5.7, 6.217], [5.576, 8.835, 9.328], [5.318, 3.898, 6.8], [7.293, 7.975, 3.753], [1.696, 6.071, 10.345], [0.945, 0.753, 8.471], [8.514, 6.09, 1.546], [9.301, 0.56, 2.392], [10.794, 0.064, 4.773], [9.324, 7.503, 5.65], [1.528, 3.528, 0.801], [2.402, 0.097, 0.061], [5.15, 0.719, 0.075], [8.978, 1.78, 8.184], [10.528, 1.568, 10.792], [5.948, 4.065, 0.873], [5.736, 2.941, 9.157], [3.667, 8.11, 3.82], [1.717, 6.962, 7.651], [8.018, 4.056, 9.399], [5.077, 3.337, 3.629], [3.691, 10.796, 2.996], [5.007, 0.846, 5.096], [6.166, 1.186, 2.605], [0.8, 1.441, 2.573], [6.1, 5.732, 2.929], [1.581, 4.123, 3.576], [3.082, 2.298, 9.542], [7.318, 5.745, 6.38], [1.102, 3.312, 6.631], [3.197, 5.601, 1.801], [10.348, 7.453, 10.743], [1.714, 7.935, 1.864], [9.856, 3.223, 2.382], [0.944, 8.343, 5.219], [6.443, 7.917, 1.052], [0.417, 3.351, 8.973], [9.448, 10.314, 9.541]], "Te": [[6.75, 0.453, 0.971], [1.457, 9.916, 4.366], [4.336, 8.853, 7.909], [6.551, 3.946, 2.671], [7.738, 3.096, 7.708], [1.986, 6.271, 3.044], [4.703, 9.227, 2.816], [8.82, 8.839, 4.398], [9.096, 5.974, 10.288], [5.529, 5.454, 5.791], [10.034, 1.804, 3.63], [3.225, 5.096, 10.67], [8.817, 8.954, 8.444], [6.566, 0.066, 6.018]]}}, "run_times": ["melt and quench on the learned potential PET-MAD-S 1.6 (with VASP's single points, to correct its pressure), 6 runs (97 atoms): 5,481 to 5,942 s each on 4 vCPUs (AMD EPYC).", "r²SCAN+rVV10 relaxation in VASP, 6 runs (97 atoms): 196 to 454 s each on 16 vCPUs (AMD EPYC, Intel Xeon).", "r²SCAN response to a field in VASP, 4 runs (97 atoms): 497 to 1,188 s each on 16 vCPUs (AMD EPYC, Intel Xeon).", "r²SCAN+rVV10 force constants in VASP, 4 runs (97 atoms): 292 to 461 s each on 16 vCPUs (AMD EPYC).", "r²SCAN+rVV10 elastic constants in VASP, 6 runs (97 atoms): 511 to 1,078 s each on 16 vCPUs (AMD EPYC, Intel Xeon).", "HSE06 levels in VASP, 4 runs (97 atoms): 82 to 166 s each on 16 vCPUs (AMD EPYC, Intel Xeon).", "r²SCAN optical spectrum in VASP, 4 runs (97 atoms): 422 to 561 s each on 16 vCPUs (AMD EPYC)."]}